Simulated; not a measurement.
{"formula": "La6Rh2In", "space_group": "C2/m", "property": "orbital make-up of the electronic states", "method": {"name": "r²SCAN, with Löwdin's projections of the states", "program": "our DFT code", "known_error": "In our tests on 61 crystals, our DFT code and VASP agreed within 0.05 eV on a centre and 1 point on a share nine times in ten, but another choice of orbitals often changes a share by 10 to 60% of itself, and typically moves a centre by 0.1 eV, or by 0.3 for an early metal's d and 0.7 for a metal's p."}, "notes": ["Our DFT code projects the states on free atoms' orbitals, made orthogonal by Löwdin's method, and our own script averages over energy, so counts and shares are approximate.", "A shell's centre is the mean energy of the middle 80% of its filled states, over all its element's atoms, and its marks are the means around their 10% and 90% points. Its count includes its share of the bonds, so a formally empty shell has one too.", "Energies are from the Fermi level, and states are counted down to −12 eV, or −17 for La 5d, In 5s and In 5p. A shell may have gaps between its marks, so its centre is a mean and needn't be a level. Weight in a distant band can pull a mark far out, and the centre too.", "Densities of states are of both spins, and are converged to about 5%, except beside narrow peaks and in dips. Those at the Fermi level are averaged over about 0.1 eV, so beside a steep edge they take in its tail.", "The rest of the states lies in shells that aren't named, such as most elements' outer s, or in no orbital, as between the atoms. Most metals' empty p shells aren't projected on, so their neighbours' counts and shares take in part of that weight.", "The d shell of La is wide enough to take in part of the neighbours' states, so its weight in the filled states and at the Fermi level can be too high.", "The f shell of La is empty in the free atom, so its count is mixed in from other states, and its weight in the filled states and at the Fermi level depends much on the projection.", "These states are calculated without spin–orbit coupling, which would split In 5p."], "values": {"filled_shells": {"La 5d": {"electrons_per_atom": 2.2, "centre_eV": -1.55, "lower_mark_eV": -3.5, "upper_mark_eV": -0.2}, "La 4f": {"electrons_per_atom": 0.2, "centre_eV": -1.5, "lower_mark_eV": -3.2, "upper_mark_eV": -0.2}, "Rh 4d": {"electrons_per_atom": 8.2, "centre_eV": -2.71, "lower_mark_eV": -3.4, "upper_mark_eV": -1.8}, "In 5s": {"electrons_per_atom": 1.3, "centre_eV": -5.22, "lower_mark_eV": -5.5, "upper_mark_eV": -4.1}, "In 5p": {"electrons_per_atom": 2.2, "centre_eV": -1.14, "lower_mark_eV": -2.2, "upper_mark_eV": -0.3}}, "states_at_the_fermi_level_per_eV_per_atom": 0.79, "mean_states_per_eV_per_atom_in_ranges_from_the_fermi_level": {"−1.5 to 0 eV": 0.88, "−0.3 to 0 eV": 0.96, "0 to 0.3 eV": 0.8, "0 to 1.5 eV": 1.1}, "shares_at_the_fermi_level_percent": {"La 5d": 66, "La 4f": 8, "Rh 4d": 7, "In 5p": 7, "the rest": 12}, "states_at_the_fermi_level_per_eV_per_atom_of_its_element": {"La 5d": 0.78, "La 4f": 0.098, "Rh 4d": 0.23, "In 5s": 0.021, "In 5p": 0.46}}, "structure": {"cell": {"a": 11.089, "b": 5.153, "c": 9.409, "beta": 96.36}, "sites": [["La", "4i", 0.0856, 0, 0.3616], ["La", "4i", 0.3012, 0, 0.8887], ["La", "4i", 0.3937, 0, 0.3288], ["Rh", "4i", 0.2583, 0, 0.6177], ["In", "2a", 0, 0, 0]], "relaxed_in": "r²SCAN", "starting_structure": "a calculated one from the Alexandria database"}, "ground_state": {"method": "r²SCAN", "program": "our DFT code", "energy_above_hull_meV_per_atom": 60, "magnetic_order": "none"}, "notes_on_the_results": {"notes": ["Within 1.5 eV of the Fermi level the density of states, per eV and atom and averaged over about 0.1 eV, is highest (1.72) at the upper end of that range. Within 1.5 eV of the Fermi level it is lowest (0.69) at −1.35 eV."]}, "run_times": {"this_property": ["Our DFT code, r²SCAN single point with density of states (9 atoms, 256 k-points, 1,372-point k-mesh for the density of states): 67 s on 16 vCPUs (AMD EPYC)."]}}